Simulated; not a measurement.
{"formula": "K2PtH6", "space_group": "Fm-3m", "property": "quasiparticle band gap", "method": {"name": "G₀W₀ from r²SCAN, without phonons or spin–orbit coupling, but for the values that name the coupling", "program": "dft", "known_error": "In our tests on nine compounds of Fe, Co, Ni, Ru or Pt without moments, whose gaps are under 3 eV, G₀W₀ from r²SCAN missed the measured gap by 0.25 eV on average, and was usually too wide."}, "notes": ["For the gap with spin–orbit coupling, each band edge is moved as the coupling moves it in r²SCAN.", "Excitons absorb light below this gap: by some tens of meV in a covalent semiconductor, by up to several tenths of an eV in an oxide, and by 1 to 4 eV where molecular ions or separate groups, such as NO₂⁻ or VO₄³⁻, hold them.", "The DFT code gives the quasiparticle levels, and our own scripts extrapolate them in plane waves and k-points and interpolate them onto a denser mesh of k-points.", "Coordinates of k are in the reciprocal axes of the conventional cell."], "caution": "Some of these results are doubtful; see the notes after them.", "values": {"band_gap_eV": 6.69, "gap_type": "indirect", "valence_top_at": "L", "conduction_bottom_at": "X", "least_direct_gap_eV": 6.84, "least_direct_gap_at": "X", "numerical_error_eV": 0.06, "quasiparticle_weight_at_valence_top": 0.81, "quasiparticle_weight_at_conduction_bottom": 0.85, "gap_between_the_same_states_in_r²SCAN_eV": 4.37, "gap_between_the_same_states_with_bare_exchange_eV": 11.1, "band_gap_with_spin_orbit_eV": 6.51, "least_direct_gap_with_spin_orbit_eV": 6.68}, "structure": {"cell": {"a": 8.114}, "sites": [["K", "8c", 0.25, 0.25, 0.25], ["Pt", "4a", 0, 0, 0], ["H", "24e", 0.2021, 0, 0]], "relaxed_in": "r²SCAN", "starting_structure": "a calculated one from the Materials Project"}, "ground_state": {"method": "r²SCAN", "program": "dft", "energy_above_hull_meV_per_atom": 0, "band_gap_eV": 4.36, "band_gap_with_spin_orbit_eV": 4.19, "magnetic_order": "none"}, "notes_on_the_results": {"notes": ["In r²SCAN the valence-band top is at a point near k = (0.55, 0.55, 0), where G₀W₀'s band is too near its own top to tell which is higher.", "On 64 k-points, with the screening and the empty bands cut off at 100 eV, G₀W₀'s gap is an unconverged 6.66 eV. Extrapolating the mesh, from 16 and 64 points, changes that by 0.00 eV. Extrapolating the basis, by runs with harder PAW files and cutoffs of up to 400 eV on a coarser mesh, and by a remainder that is fitted to higher cutoffs in small cells, changes it by +0.04 eV. The numerical error is about ±0.06 eV, mostly from the basis."]}, "run_times": {"this_property": ["G₀W₀@r²SCAN quasiparticle energies with their ground state, 5 runs (9 atoms): from 6 s (4 k-points, 324 bands, 100 eV screening cutoff) to 18 s (4 k-points, 1,292 bands, 260 eV screening cutoff) on 4 vCPUs (Intel Xeon), summing to 55 s.", "G₀W₀@r²SCAN quasiparticle energies with their ground state (9 atoms, 4 k-points, 2,447 bands, 400 eV screening cutoff): 16 s on 16 vCPUs (AMD EPYC).", "r²SCAN single point with band energies (9 atoms, 4×4×4 k-mesh, bands at 4 k-points): 3 s on 4 vCPUs (AMD EPYC 9R45).", "r²SCAN+SOC single point with band energies (9 atoms, 4×4×4 k-mesh, with a search for the band edges over many further k-points): 5 s on 16 vCPUs (Intel Xeon).", "r²SCAN single point with band energies (9 atoms, 4×4×4 k-mesh, bands at 1 k-point): 4 s on 4 vCPUs (AMD EPYC).", "Together these used 9.7 vCPU-minutes."]}}